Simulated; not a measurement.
{"formula": "Ba2NiPtN", "space_group": "P4/mmm", "property": "optical response and colour of a metal", "method": {"name": "r²SCAN", "program": "dft", "known_error": "In our tests on 21 metals, its reflectance near 633 nm missed the measured one by 4 percentage points in the median, but by 19 to 28 in copper, TiN and AuAl₂, and in an earlier test by 38 in VN."}, "notes": ["The spectrum is that of independent particles, without local fields or spin–orbit coupling. The free electrons' damping isn't calculated, but taken as 0.1 eV. The transitions between bands are smeared by 0.1 eV, and their lifetimes, which would smooth peaks and dips, are left out.", "A reflectance is a flat surface's at normal incidence, and the colour is that of its mirror reflection in daylight. They and ε are means over polarisations. The film is free-standing and has that mean ε, and the sunlight is AM1.5G. The sphere is far smaller than the wavelength, and a value for a range is a mean over photon energy. The dip is the lowest clear local minimum from 390 to 750 nm, and its place is only rough.", "The lowest plasmon is taken as the first energy at which ε₁ rises through zero with an ε₂ under 2, or under 5 if that zero is sharp. The strongest peak of energy loss can lie far higher. Over 8 eV ε₁ often grazes zero, so the plasmon can be many eV wide, and another zero could have counted. Its energy hasn't been tested against measurement."], "structure": {"cell": {"a": 5.668, "c": 3.532}, "sites": [["Ba", "2e", 0, 0.5, 0.5], ["Ni", "1a", 0, 0, 0], ["Pt", "1c", 0.5, 0.5, 0], ["N", "1b", 0, 0, 0.5]], "relaxed_in": "r²SCAN", "starting_structure": "a calculated one from the Alexandria database"}, "values": {"unscreened_plasma_energy_of_free_electrons_eV": 3.05, "least_unscreened_plasma_energy_over_polarisations_eV": 1.91, "polarisation_of_plasmon_and_onset": "along c", "lowest_plasmon_eV": 9.09, "interband_onset_eV": null, "reflectance_percent": {"450 nm": 41, "550 nm": 42, "633 nm": 42, "650 nm": 42}, "permittivity_at_633_nm": {"ε1": 5.4, "ε2": 8.8}, "dip_in_reflectance": {"wavelength_nm": 470, "reflectance_percent": 41}, "interband_ε2": {"0.5 eV": 15, "0.75 eV": 8.7, "1 eV": 15, "1.25 eV": 13, "1.5 eV": 10, "2 eV": 8.7, "3 eV": 12, "5 eV": 4.6}, "colour_CIELAB": {"L*": 71, "a*": 0, "b*": 1, "C*": 1}, "sunlight_absorbed_by_an_opaque_piece_percent": 57, "daylight_through_a_10_nm_film_percent": 41, "width_of_hyperbolic_range_eV": 0.0, "absorption_of_a_small_sphere_in_water_um2_per_um3": {"400 to 700 nm": 17, "700 to 1350 nm": 4.9}, "mean_interband_ε2_from_800_to_2500_nm": 12}, "ground_state": {"method": "r²SCAN", "program": "dft", "energy_above_hull_meV_per_atom": 70, "magnetic_order": "none"}, "notes_on_the_results": {"notes": ["The free electrons' plasma energy is 3.05 eV (1.9 across c and 4.5 along c). The plasmon is given for light polarised along c, where the crystal conducts best. That polarisation's ε₁ first rises through zero at 4.46 eV, but with an ε₂ of 4.1 that is too damped to count as a plasmon. With such a loss a zero counts only if its width is under a fifth of its energy, and this one's width is 3.59 eV. The lowest zero that is sharp, or has little loss, is the plasmon at 9.09 eV.", "Up to 8 eV, the mean ε₂ of the transitions between bands has local peaks of 15 at 0.5 eV, 15 at 1.1 eV and 12 at 2.9 eV. For light polarised along c, the ε₂ of the transitions between bands is already over 1 at 0.3 eV, the lowest energy that is looked at, so no onset is given. A clear window, in which it stays under 1 just above the plasmon, is looked for only where the plasmon lies under 5 eV.", "At 633 nm, by axis, ε is 11 + 8.2i across c and −5.2 + 10i along c. Depending on the polarisation, it reflects 35% across c and 56% along c, a contrast of 21 points.", "The absorption of a small sphere of it in water has no strong, clear peak between 0.5 and 5 eV, but rises to 76 μm² per μm³ by 5 eV. The sphere's plasmon needs ε₁ near −3.5 and a small ε₂.", "From 0.58 eV to 3.31 eV, ε₁ is negative for one polarisation and positive for another, and that is the widest of several such stretches. But to count as hyperbolic it has to be larger in size than ε₂ in both, and no such range is 0.05 eV wide. Within that stretch it comes nearest at 0.66 eV, where ε is 3.6 + 3.5i across c and −26 + 29i along c."]}, "run_times": {"this_property": ["r²SCAN single point with independent-particle optics (5 atoms, 504 k-points, 252-point k-mesh for the optics, 84 bands, k·p interpolation between the k-points): 42 s on 4 vCPUs (Intel Xeon)."]}}